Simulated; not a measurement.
{"formula": "ZnRhF5", "space_group": "C2/c", "property": "point defect", "of": {"defect": "In on Zn's site"}, "method": {"name": "HSE06 supercell at one k-point, with the atoms held where r²SCAN left them after a search in PBEsol, and corrected for its size", "program": "VASP 6.6.1, with our DFT code for the band gap and the permittivities, and pydefect 0.10.1 for the correction"}, "notes": ["Charges from +1 to −1 were calculated, in a supercell of 70 atoms whose images lie 9.7 Å apart. There, at one mean-value k-point, away from Γ, VASP relaxed ten defect structures with PBEsol, and then, with r²SCAN, the best at each charge that the defect held. A relaxation stops, often at its first step in the second functional, once it is predicted to gain under 4 meV more in the first or 8 meV in the second, and that gain is counted. One that runs out of steps may have up to 50 meV left. The size correction (after Kumagai and Oba) uses a static permittivity of 5.1 to 12.5 by axis.", "Only the nearest neighbours are listed, so longer bonds may be left out.", "In such a compound of Rh, HSE06's gap may be too wide as well as too narrow, and the levels' depths err with it.", "The remaining notes are on the crystal's structure and ground state.", "In our tests on compounds of Rh, Ir, Pd, Pt or Au with oxygen or a halogen, the gap in r²SCAN was typically 30 to 50% narrower than HSE06's, which may itself be too wide."], "caution": "Some of these results are doubtful; see the notes after them.", "structure": {"cell": {"a": 8.333, "b": 6.293, "c": 7.351, "beta": 114.21}, "sites": [["Zn", "4e", 0, 0.4811, 0.25], ["Rh", "4a", 0, 0, 0], ["F", "4e", 0, 0.1179, 0.25], ["F", "8f", -0.035, 0.3059, 0.5337], ["F", "8f", 0.2482, 0.5662, 0.8546]], "relaxed_in": "r²SCAN", "starting_structure": "a calculated one from the Alexandria database"}, "values": {"host_band_gap_eV": 3.23, "stable_charges": [1, 0], "further_charges_may_be_stable": true, "transition_levels": [{"charges": "+1/0", "above_valence_band_eV": 2.47, "below_conduction_band_eV": 0.76}]}, "ground_state": {"method": "r²SCAN", "program": "our DFT code", "energy_above_hull_meV_per_atom": 71, "magnetic_order": "none"}, "notes_on_the_results": {"notes": ["VASP then ran HSE06 on two of the defect's structures and on the perfect cell, with the atoms held. Those are the states that were stable in r²SCAN or might become so, and the hybrid hasn't tested any other charge. The valence-band top is the perfect cell's highest level, moved by r²SCAN's step from its k-point to the true top, and the gap of 3.2 eV is HSE06's by our DFT code.", "As the Fermi level rises through the gap, the defect's charge goes from +1 to 0. (+1/0) lies 2.47 eV above the valence-band top and 0.76 eV below the conduction-band bottom. No negative state was found to be stable in the gap (but no starting structure put a second electron into the first one's distortion).", "Counting from the valence-band top, the study from r²SCAN's energies, in the same gap, has (+1/0) at 2.00 eV. That study's energy at a charge of 0 isn't plain r²SCAN's, whose self-interaction tends to spread a carrier. The trapped electron's energy is taken from its orbital, as calculated in the same structure without that carrier.", "At a charge of +1, it has 7 F at 2.03 to 2.32 Å, where Zn had 7 F at 1.91 to 2.48 Å. At a charge of 0, with one unpaired electron and 81% of the atoms' spin on one Rh, it has 7 F at 2.04 to 2.40 Å, where Zn had 6 F at 1.91 to 2.48 Å.", "At a charge of 0, HSE06 leaves a force of 1.0 eV/Å, net of any in the perfect cell, on an atom, so that state might gain up to some tenths of an eV by relaxing. With self-interaction taken out, the study in r²SCAN traps an electron 1.23 eV from the conduction-band bottom, at a charge of 0. Methods can differ by half an eV or more on such a carrier, even on one structure.", "At a charge of −1 the extra electrons spread widely from each of the search's usual starting structures that settled in PBEsol, whose conduction band lies too low. So four distorted starting structures were relaxed again at a k-point where that band lies 0.23 eV higher. None gave a settled structure with those electrons localised in the gap. A DX centre isn't ruled out.", "The remaining notes are on the crystal's structure and ground state.", "The crystal's relaxation moved far from the starting structure."], "on_the_method": {"known_error": "Twenty donors' levels were 0.13 eV from measured ones on average, but the eight deeper than 0.1 eV were 0.3 off and the worst 1.2."}}, "run_times": {"this_property": ["Our DFT code, r²SCAN single point (14 atoms, 63 k-points): 5 s on 4 vCPUs (AMD EPYC).", "Our DFT code, HSE06 single point with band energies (14 atoms, 98 k-points, bands at 2 k-points): 72 s on 16 vCPUs (Intel Xeon).", "Our DFT code, r²SCAN single point with band energies (14 atoms, 128 k-points, bands at 4 k-points): 7 s on 4 vCPUs (AMD EPYC).", "Our DFT code, r²SCAN DFPT Γ-point phonons, permittivity and Born charges with their ground state (14 atoms, 147 k-points, further k-points of its own for the field's response): 86 s on 16 vCPUs (Intel Xeon).", "pydefect, finite-size charge corrections, 20 runs: 2 to 4 s each on 4 vCPUs, summing to 48 s.", "Its runs, timed or not, include those on the perfect crystal, and the semilocal search for the defect's structures."]}}